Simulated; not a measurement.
{"formula": "NbN2F5", "space_group": "Imm2", "property": "phonon spectrum", "method": {"name": "harmonic phonons by finite displacements in r²SCAN+rVV10", "program": "The DFT code for the forces and phonopy 4.13 for the interpolation, with our own scripts for the force constants and sums", "known_error": "In our tests of r²SCAN on insulators without moments, the highest optical frequency at Γ, without any longitudinal shift, was typically 1.3% from the measured one (91 crystals) and the entropy at 298 K 1.2% (62), with nine in ten within about 6 and 4%, but one soft polar mode was 30% too low."}, "notes": ["The force constants are from frozen waves at 5 distinct wavevectors, on a superlattice that is at least 8 Å across.", "The LO–TO splitting is from Born charges and ε∞ found by perturbation theory with r²SCAN.", "The sums over the modes are given whether or not the crystal survives to each temperature, and leave out anharmonicity and thermal expansion.", "An instability between the calculated wavevectors could be missed, as could a weak one to a uniform strain.", "The Debye temperature is that of a Debye spectrum with the same mean frequency, and can lie far from the usual one, which rests on the sound waves.", "The dispersion's lines are in the reciprocal axes of the conventional cell, and run from Γ up to the wave that doubles the primitive cell. A point with * is interpolated, which is least sure for the lowest branches, and can make a real mode imaginary. At ζ = 0 the longitudinal modes have their shift for that direction. On a superlattice under 10 Å across, a low mode with * can be off by half or more, as one was in our test of HfVGe. Here the interpolation may well make the lowest modes too soft.", "A negative frequency is an imaginary one.", "Wavevectors q are in the reciprocal axes of the conventional cell. After ≡ comes the shortest equivalent one.", "The remaining notes are on the crystal's structure and ground state.", "The gap of a halide in r²SCAN+rVV10 is typically 25 to 35% too narrow, by our tests."], "caution": "Some of these results are doubtful; see the notes after them.", "values": {"has_imaginary_modes": null, "highest_frequency_cm-1": 2417, "optical_frequencies_at_gamma_cm-1": [61, 84, 86, 94, 102, 114, 148, 177, 184, 187, 192, 199, 247, 249, 307, 557, 636, 669, 669, 714, 2416], "frequencies_at_zone_boundary_cm-1": {"q = (0, 0, 1) ≡ (0, 1, 0)": [13, 35, 50, 51, 81, 95, 100, 111, 119, 157, 158, 173, 178, 191, 210, 248, 251, 313, 557, 611, 711, 719, 735, 2417], "q = (1/2, 1/2, 0)": [30, 35, 44, 52, 81, 98, 102, 112, 122, 140, 160, 176, 184, 193, 209, 246, 261, 308, 557, 629, 670, 713, 752, 2417], "q = (1/2, 0, 1/2)": [50, 50, 60, 71, 81, 82, 95, 102, 124, 127, 148, 162, 209, 214, 220, 253, 258, 309, 624, 670, 690, 692, 719, 2416], "q = (0, 1/2, 1/2)": [52, 55, 62, 76, 79, 88, 88, 93, 103, 123, 156, 161, 211, 220, 221, 253, 258, 308, 623, 670, 687, 697, 719, 2417]}, "dispersion_cm-1": {"(ζ, 0, 0)": {"ζ = 0": [0, 0, 0, 61, 84, 90, 94, 102, 114, 148, 177, 184, 191, 194, 199, 249, 259, 307, 557, 636, 669, 714, 743, 2416], "ζ = 1/4*": [-14, 9, 18, 62, 86, 88, 97, 106, 118, 145, 176, 180, 184, 193, 205, 248, 257, 308, 557, 625, 685, 713, 740, 2417], "ζ = 1/2": [13, 34, 37, 60, 81, 98, 98, 111, 122, 143, 169, 170, 184, 192, 210, 251, 256, 309, 557, 620, 705, 712, 734, 2417], "ζ = 3/4*": [11, 36, 46, 50, 81, 96, 102, 114, 116, 151, 163, 170, 181, 191, 210, 250, 250, 312, 557, 612, 710, 724, 727, 2417], "ζ = 1": [13, 35, 50, 51, 81, 95, 100, 111, 119, 157, 158, 173, 178, 191, 210, 248, 251, 313, 557, 611, 711, 719, 735, 2417]}, "(0, ζ, 0)": {"ζ = 0": [0, 0, 0, 61, 84, 86, 94, 102, 114, 148, 181, 184, 187, 192, 199, 247, 261, 307, 557, 636, 669, 714, 744, 2416], "ζ = 1/4*": [18, 25, 26, 58, 82, 94, 94, 101, 114, 148, 177, 182, 186, 192, 202, 247, 260, 308, 557, 626, 682, 714, 743, 2417], "ζ = 1/2*": [32, 34, 45, 51, 82, 94, 99, 104, 114, 150, 169, 180, 181, 192, 206, 248, 257, 310, 557, 615, 701, 712, 740, 2417], "ζ = 3/4*": [20, 43, 46, 51, 81, 95, 99, 111, 116, 155, 161, 175, 179, 192, 209, 248, 253, 312, 557, 612, 712, 714, 736, 2417], "ζ = 1": [13, 35, 50, 51, 81, 95, 100, 111, 119, 157, 158, 173, 178, 191, 210, 248, 251, 313, 557, 611, 711, 719, 735, 2417]}, "(0, 0, ζ)": {"ζ = 0": [0, 0, 0, 61, 84, 86, 96, 102, 114, 148, 177, 184, 187, 192, 247, 248, 249, 307, 636, 645, 669, 669, 723, 2416], "ζ = 1/4*": [30, 34, 63, 83, 83, 83, 105, 108, 119, 121, 146, 152, 212, 212, 237, 251, 254, 307, 633, 665, 672, 674, 724, 2417], "ζ = 1/2*": [49, 49, 59, 67, 76, 87, 88, 88, 111, 124, 158, 160, 216, 219, 219, 252, 258, 308, 625, 674, 685, 691, 721, 2417], "ζ = 3/4*": [8, 40, 44, 82, 83, 93, 106, 107, 111, 124, 138, 160, 206, 208, 213, 252, 252, 311, 616, 617, 706, 715, 718, 2417], "ζ = 1": [13, 35, 50, 51, 81, 95, 100, 111, 119, 157, 158, 173, 178, 191, 210, 248, 251, 313, 557, 611, 711, 719, 735, 2417]}}, "density_of_states": {"bin_width_cm-1": 200, "percent_of_modes": [52, 23, 1, 19, 0, 0, 0, 0, 0, 0, 0, 0, 4]}, "mean_frequency_cm-1": 348, "mean_frequency_by_element_cm-1": {"Nb": 260, "N": 494, "F": 308}, "debye_temperature_of_the_mean_frequency_K": 668, "widest_gap_cm-1": 1664, "branch_groups": [{"branches": 17, "range_cm-1": [0, 261], "kinetic_energy_percent": {"F": 57, "N": 29, "Nb": 13}}, {"branches": 1, "range_cm-1": [307, 313], "kinetic_energy_percent": {"F": 99}}, {"branches": 5, "range_cm-1": [557, 752], "kinetic_energy_percent": {"F": 85, "Nb": 15}}, {"branches": 1, "range_cm-1": [2416, 2417], "kinetic_energy_percent": {"N": 100}}], "zero_point_energy_meV_per_atom": 64.8, "vibrational_free_energy_meV_per_atom": {"50 K": 64, "100 K": 59, "200 K": 41, "298 K": 14, "600 K": -108, "1000 K": -323}, "vibrational_entropy_J_per_K_mol_atoms": {"50 K": 5.0, "100 K": 12.1, "200 K": 22.9, "298 K": 30.5, "600 K": 45.6, "1000 K": 57.5}, "isochoric_heat_capacity_J_per_K_mol_atoms": {"50 K": 7.4, "100 K": 13.1, "200 K": 17.8, "298 K": 20.1, "600 K": 22.8, "1000 K": 23.8}, "isochoric_specific_heat_at_298_K_J_per_g_K": 0.745, "mean_on_site_force_constant_N_per_m": {"Nb": 735, "N": 812, "F": 171}, "rms_displacement_along_one_axis_at_298_K_Å": null, "rms_displacement_along_one_axis_at_0_K_Å": null, "rms_displacement_by_axis_at_298_K_Å": null}, "structure": {"cell": {"a": 7.185, "b": 8.498, "c": 4.198}, "sites": [["Nb", "2a", 0, 0, 0], ["N", "4c", 0.4239, 0, 0.4026], ["F", "2a", 0, 0, 0.4517], ["F", "8e", 0.1786, 0.152, 0.912]], "relaxed_in": "r²SCAN+rVV10", "starting_structure": "a calculated one from the Alexandria database"}, "ground_state": {"method": "r²SCAN+rVV10", "program": "dft", "energy_above_hull_meV_per_atom": 61, "magnetic_order": "none"}, "notes_on_the_results": {"notes": ["No mode is imaginary at the wavevectors that were calculated. Between them the interpolation dips to 19i cm⁻¹ in a few modes, which is probably its own error. Calculated directly at q = (1/2, 0, 0), where it gave 18i, the lowest mode is 13 cm⁻¹.", "The mode of 13 cm⁻¹ at the zone-boundary point q = (0, 0, 1) ≡ (0, 1, 0) is within the calculation's noise of zero, and so might be imaginary.", "The optical frequencies at Γ are without the shift of the longitudinal modes, which takes none above the highest.", "The zone's boundary is listed only where a wave doubles the cell. The softest mode there has 45% of its kinetic energy on F, 43% on Nb and 13% on N, and moves the atoms mostly along a.", "The displacements are unsettled and may be far off, and the sums at 50 to 200 K are less sure than the rest, since they rest on the longest waves, which the interpolation makes too soft."]}, "run_times": {"this_property": ["r²SCAN+rVV10 single point, 62 runs: from 9 s (8 atoms, 64 k-points) to 27 s (16 atoms, 32 k-points) on 4 vCPUs (Intel Xeon), summing to 18 min.", "r²SCAN+rVV10 single point, 7 runs (32 atoms, 16 k-points): 6 to 25 s each on 16 vCPUs, summing to 83 s.", "r²SCAN DFPT permittivity and Born charges with their ground state (8 atoms, 80 k-points, further k-points of its own for the field's response): 24 s on 4 vCPUs (Intel Xeon).", "phonopy, phonon spectrum and thermal properties from given force constants (8 atoms): 3 s on 4 vCPUs (AMD EPYC).", "phonopy, phonon density of states from given force constants (8 atoms): 2 s on 4 vCPUs (Intel Xeon).", "phonopy, phonon dispersion from given force constants (8 atoms): 2 s on 4 vCPUs (AMD EPYC).", "Together these used 98 vCPU-minutes."]}}